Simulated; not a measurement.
{"formula": "Ge3Sb2O9", "space_group": "P6_3/m", "property": "spin–orbit splittings at the band edges", "method": {"name": "r²SCAN with spin–orbit coupling", "program": "dft", "known_error": "In our tests on 11 semiconductors with no atom heavier than tellurium, r²SCAN's split-off energies were typically 5% under the measured ones (in Carrier and Wei, arXiv:cond-mat/0403409), while its gaps are usually too narrow, and its spin splittings have had only one test against measurement (Sakano et al., arXiv:1205.3005)."}, "notes": ["The bands, and so the gap, were made self-consistent with spin–orbit coupling, with no atom moved.", "The crystal has an inversion, which with time reversal keeps every level twofold, so no band's spins are split.", "The remaining notes are on the crystal's structure and ground state.", "The gap in r²SCAN+rVV10 is typically 20 to 30% too narrow, by our tests."], "values": {"r²SCAN_gap_without_the_coupling_eV": 3.65, "r²SCAN_gap_with_the_coupling_eV": 3.63, "valence_top_at": "Γ", "conduction_bottom_at": "K", "valence_spin_splitting_meV": 0, "valence_spin_splitting_coefficient_α_eV_Å": 0, "conduction_spin_splitting_meV": 0, "conduction_spin_splitting_coefficient_α_eV_Å": 0}, "structure": {"cell": {"a": 7.061, "c": 9.54}, "sites": [["Ge", "6h", 0.0815, 0.29, 0.25], ["Sb", "4f", "1/3", "2/3", 0.5184], ["O", "6h", 0.2649, 0.1917, 0.25], ["O", "12i", 0.0976, 0.433, 0.0985]], "relaxed_in": "r²SCAN+rVV10", "starting_structure": "a measured one from the Crystallography Open Database"}, "ground_state": {"method": "r²SCAN+rVV10", "program": "dft", "energy_above_hull_meV_per_atom": 54, "magnetic_order": "none"}, "notes_on_the_results": {"notes": ["Without the coupling, neither edge is a threefold level that lies clear of the other bands, so no split-off energy is given."]}, "run_times": {"this_property": ["r²SCAN single point (28 atoms, 48 k-points): 13 s on 4 vCPUs (AMD EPYC).", "r²SCAN single point (28 atoms, 108 k-points): 10 s on 16 vCPUs (AMD EPYC).", "r²SCAN single point with band energies, 3 runs (28 atoms, 48 k-points): from 8 s (bands at 14 k-points) to 14 s (bands at 39 k-points) on 16 vCPUs (AMD EPYC), summing to 31 s.", "r²SCAN+SOC single point with band energies (28 atoms, 48 k-points, with a search for the band edges over many further k-points): 19 s on 16 vCPUs (AMD EPYC).", "Together these used 17 vCPU-minutes."]}}